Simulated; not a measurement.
{"material": "amorphous Al₆₇Ba₂₃Si₁₀ oxide", "family": "silicate glasses and oxynitrides", "design": {"base": "Al", "second": "Si", "second_percent": 10, "third": "Ba", "third_percent": 23, "fourth": null, "fourth_percent": 0, "nitrogen": 0}, "nominal_atomic_percent": {"Al": 27.52, "Ba": 9.45, "O": 58.93, "Si": 4.11}, "method": "One cell of this glass, which learned potentials quenched from the melt and DFT then relaxed. One cell's values scatter about the glass's. Springs kept the hot anions from pairing. So fast a quench leaves more disorder than a real glass has, and the composition may really crystallise or unmix. VASP then calculated the cells in r²SCAN+rVV10 at one k-point, without spin. A cell counts as relaxed if no force is over 0.15 eV/Å. A learned potential proposes how the ions follow a strain or a field, and directions in which it slides are pinned. That can leave one cell's modulus a fifth too high. The moduli are Voigt's averages, an upper bound. Neighbours are counted within 1.32 times the cation's usual distance to its three nearest anions, and their means are over the cations. The mean bond length averages each kind of bond's median. The formation energy is from the elements' crystals and molecules, whose runs had their own cutoff and k-meshes, with no correction. The electrons' responses are plain r²SCAN's. The spectrum is of independent electrons on a finer mesh, with the empty bands raised by HSE06's shift. Tauc's line is fitted where α is 30,000 to 200,000 per cm, and no gap is given where it ends well below the cells' lowest transitions. The index is at 633 nm, from ε∞ in a finite field, with that spectrum's dispersion.", "check_against_measurements": {"summary": "Against measurements on dense films and bulk glasses of oxides and oxynitrides, this method's mean error, and its root-mean-square error in a change, were: density 1% low and 5% (45 cases); Young's modulus 18% low and 21% (29 cases); index 1% high and 3% (34 cases); dielectric constant κ 3% low and 37% (76 cases); Tauc gap 13% low and 23% (31 cases, and 1 with no value). Over amorphous materials of all sorts, they were 1% high and 2% for 50 bond lengths, and 1% high and 13% for 53 coordination numbers. No formation energy or thermal conductivity was compared.", "properties": {"density": {"bar": "met", "least_change_taken_as_resolved": "12%"}, "Young's modulus": {"bar": "missed, with an error in a change of 21% (23% among films), against a bar of 11% and 64% for predicting no change", "least_change_taken_as_resolved": "26%"}, "refractive index": {"bar": "missed, with an error in a change of 4.1% among films, against a bar of 3.5% and 19% for predicting no change", "least_change_taken_as_resolved": "7%"}, "dielectric constant κ": {"bar": "missed, with an error in a change of 37% (45% among films), against a bar of 15% and 90% for predicting no change", "least_change_taken_as_resolved": "45%"}, "Tauc gap": {"bar": "missed, with an error in a change of 23%, against a bar of 9% and 39% for predicting no change", "least_change_taken_as_resolved": "26%"}, "mean bond length": {"bar": "missed, with an error in a change of 2.7% among films, against a bar of 2% and 22% for predicting no change", "least_change_taken_as_resolved": "4%"}, "mean coordination number": {"bar": "missed, with an error in a change of 13% (15% among films), against a bar of 10% and 69% for predicting no change", "least_change_taken_as_resolved": "17%"}}}, "atoms_in_the_cell": {"Al": 28, "Ba": 9, "O": 61, "Si": 5}, "density_g_per_cm3": 3.494, "youngs_modulus_gpa": 75.702, "mean_coordination": 4.81, "mean_bond_length_angstrom": 2.122, "formation_energy_ev_per_atom": -3.24, "static_dielectric_constant": 9.346, "refractive_index": 1.64, "tauc_gap_ev": 5.683, "bulk_modulus_gpa": 63.298, "shear_modulus_gpa": 29.101, "electronic_dielectric_constant": 2.644, "hse06_gap_between_levels_at_gamma_ev": 5.358, "failures": [], "structure_from_the_learned_potential": {"cubic_cell_side_angstrom": 11.401, "positions_angstrom": {"Al": [[5.82, 11.31, 9.478], [2.995, 10.995, 4.763], [10.428, 5.618, 9.322], [4.132, 4.816, 1.022], [8.831, 3.888, 7.201], [8.723, 10.371, 9.538], [1.447, 2.458, 5.41], [8.037, 6.983, 7.402], [9.014, 1.544, 2.467], [3.929, 2.513, 10.149], [7.472, 2.832, 4.556], [8.805, 5.506, 3.394], [3.734, 9.726, 10.376], [2.011, 10.038, 7.718], [10.34, 0.557, 0.071], [3.131, 8.278, 6.35], [5.406, 8.553, 8.177], [9.337, 3.369, 11.307], [2.783, 2.992, 3.09], [7.187, 2.115, 9.58], [6.305, 4.521, 10.948], [3.55, 3.354, 7.157], [10.119, 1.669, 5.374], [11.081, 3.229, 2.713], [10.321, 10.203, 6.786], [7.86, 7.496, 9.931], [3.951, 7.727, 0.969], [6.313, 4.44, 7.814]], "Ba": [[0.416, 5.786, 5.272], [7.028, 10.155, 1.474], [11.221, 10.388, 3.33], [0.722, 5.772, 1.001], [0.667, 1.789, 8.785], [7.108, 10.778, 5.823], [0.588, 8.906, 10.179], [4.933, 5.593, 4.489], [3.141, 6.098, 8.988]], "O": [[9.18, 6.88, 8.846], [9.417, 6.677, 4.567], [8.871, 2.893, 5.727], [5.417, 1.68, 9.511], [9.983, 4.884, 10.848], [5.107, 10.682, 10.912], [7.573, 0.38, 9.699], [6.815, 7.565, 8.516], [3.463, 6.198, 0.22], [4.89, 4.445, 6.836], [10.461, 8.807, 5.654], [9.264, 0.176, 1.429], [10.027, 1.989, 10.496], [8.984, 10.006, 7.882], [1.818, 0.85, 4.811], [6.238, 2.139, 5.575], [3.194, 4.53, 2.397], [1.176, 3.328, 3.848], [7.93, 8.083, 6.071], [2.587, 10.537, 9.288], [2.91, 8.956, 0.311], [4.689, 3.592, 11.312], [8.601, 9.254, 3.777], [10.262, 4.494, 7.947], [5.786, 10.277, 8.086], [3.664, 7.541, 2.69], [7.681, 5.291, 6.989], [7.352, 6.252, 11.081], [0.746, 3.076, 1.239], [4.728, 7.775, 6.743], [5.886, 5.192, 1.298], [0.565, 0.498, 0.77], [2.147, 3.858, 6.269], [1.986, 8.235, 7.685], [4.102, 2.873, 4.242], [0.4, 10.648, 7.601], [10.25, 10.707, 10.296], [7.981, 6.588, 2.24], [0.937, 7.686, 2.882], [9.734, 0.023, 5.645], [10.405, 1.765, 3.6], [7.528, 3.066, 8.143], [3.126, 3.321, 8.836], [3.863, 1.727, 6.604], [2.441, 9.726, 3.667], [5.805, 4.929, 9.357], [5.782, 7.83, 1.156], [7.49, 4.459, 3.949], [4.649, 0.222, 4.581], [4.375, 8.316, 9.546], [2.7, 1.58, 2.087], [2.462, 1.857, 10.891], [8.068, 9.079, 10.575], [0.542, 6.367, 9.756], [2.568, 7.376, 4.966], [7.624, 1.489, 3.438], [0.001, 2.245, 6.34], [7.55, 3.237, 10.912], [3.032, 10.064, 6.269], [10.439, 4.838, 3.089], [9.478, 2.98, 1.607]], "Si": [[1.648, 1.719, 0.885], [6.795, 6.57, 1.195], [9.088, 8.229, 4.916], [4.715, 1.726, 5.222], [2.367, 8.107, 3.474]]}}, "structure_relaxed_by_dft": {"cubic_cell_side_angstrom": 11.388, "positions_angstrom": {"Al": [[5.808, 11.307, 9.446], [2.991, 10.982, 4.761], [10.424, 5.606, 9.309], [4.13, 4.807, 1.034], [8.836, 3.883, 7.186], [8.711, 10.354, 9.531], [1.441, 2.465, 5.406], [8.032, 6.979, 7.392], [9.005, 1.537, 2.462], [3.932, 2.513, 10.139], [7.458, 2.832, 4.548], [8.796, 5.5, 3.386], [3.72, 9.728, 10.37], [2.005, 10.036, 7.711], [10.331, 0.546, 0.063], [3.107, 8.256, 6.346], [5.395, 8.539, 8.167], [9.323, 3.366, 11.296], [2.784, 2.984, 3.088], [7.195, 2.112, 9.574], [6.301, 4.522, 10.944], [3.554, 3.353, 7.156], [10.106, 1.669, 5.361], [11.073, 3.224, 2.705], [10.311, 10.194, 6.778], [7.847, 7.484, 9.918], [3.943, 7.721, 0.96], [6.319, 4.433, 7.808]], "Ba": [[0.399, 5.768, 5.275], [6.983, 10.187, 1.459], [11.2, 10.378, 3.326], [0.734, 5.766, 0.997], [0.662, 1.811, 8.774], [7.111, 10.764, 5.796], [0.59, 8.866, 10.145], [4.932, 5.596, 4.491], [3.149, 6.088, 8.984]], "O": [[9.176, 6.872, 8.839], [9.401, 6.664, 4.566], [8.859, 2.891, 5.71], [5.419, 1.688, 9.496], [9.967, 4.881, 10.837], [5.1, 10.68, 10.886], [7.564, 0.373, 9.686], [6.808, 7.558, 8.504], [3.462, 6.186, 0.221], [4.894, 4.438, 6.832], [10.447, 8.796, 5.652], [9.251, 0.174, 1.417], [10.001, 1.981, 10.479], [8.974, 9.997, 7.872], [1.826, 0.859, 4.82], [6.239, 2.138, 5.58], [3.19, 4.528, 2.409], [1.176, 3.323, 3.841], [7.91, 8.079, 6.061], [2.581, 10.533, 9.279], [2.897, 8.95, 0.314], [4.687, 3.588, 11.308], [8.589, 9.25, 3.767], [10.268, 4.493, 7.93], [5.783, 10.259, 8.064], [3.651, 7.53, 2.68], [7.685, 5.285, 6.983], [7.343, 6.242, 11.069], [0.755, 3.066, 1.236], [4.701, 7.743, 6.749], [5.877, 5.198, 1.301], [0.566, 0.49, 0.767], [2.156, 3.856, 6.263], [1.968, 8.23, 7.688], [4.099, 2.864, 4.246], [0.397, 10.652, 7.587], [10.243, 10.674, 10.289], [7.974, 6.589, 2.24], [0.917, 7.691, 2.862], [9.725, 0.025, 5.64], [10.401, 1.759, 3.591], [7.542, 3.061, 8.138], [3.121, 3.33, 8.835], [3.878, 1.723, 6.623], [2.435, 9.72, 3.665], [5.808, 4.921, 9.351], [5.768, 7.835, 1.14], [7.472, 4.457, 3.936], [4.648, 0.216, 4.589], [4.368, 8.315, 9.544], [2.711, 1.568, 2.087], [2.471, 1.846, 10.874], [8.045, 9.068, 10.569], [0.562, 6.333, 9.746], [2.54, 7.366, 4.956], [7.623, 1.479, 3.444], [11.38, 2.261, 6.328], [7.54, 3.231, 10.912], [3.022, 10.043, 6.261], [10.428, 4.828, 3.092], [9.472, 2.973, 1.604]], "Si": [[1.657, 1.705, 0.883], [6.788, 6.577, 1.194], [9.074, 8.22, 4.907], [4.716, 1.721, 5.23], [2.351, 8.1, 3.465]]}}, "run_times": ["melt and quench on the learned potential PET-MAD-S 1.6 (with VASP's single points, to correct its pressure), 6 runs (100 to 103 atoms): 5,590 to 9,407 s each on 4 vCPUs (AMD EPYC).", "r²SCAN+rVV10 relaxation in VASP, 6 runs (100 to 103 atoms): 386 to 1,497 s each on 16 vCPUs (AMD EPYC, Intel Xeon).", "r²SCAN response to a field in VASP, 4 runs (100 to 103 atoms): 986 to 1,421 s each on 16 vCPUs (AMD EPYC, Intel Xeon).", "r²SCAN+rVV10 force constants in VASP, 4 runs (100 to 103 atoms): 567 to 692 s each on 16 vCPUs (AMD EPYC, Intel Xeon).", "r²SCAN+rVV10 elastic constants in VASP, 6 runs (100 to 103 atoms): 801 to 1,133 s each on 16 vCPUs (AMD EPYC, Intel Xeon).", "HSE06 levels in VASP, 4 runs (100 to 103 atoms): 134 to 257 s each on 16 vCPUs (AMD EPYC, Intel Xeon).", "r²SCAN optical spectrum in VASP, 4 runs (100 to 103 atoms): 571 to 704 s each on 16 vCPUs (AMD EPYC, Intel Xeon)."]}